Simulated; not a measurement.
{"formula": "Ba2Au3Sn", "space_group": "Imm2", "property": "Bader charges", "method": {"name": "r²SCAN, with Bader's analysis of the density", "program": "our DFT code", "known_error": "In our tests on over 100 crystals, our DFT code's and VASP's mean charges of an element differed by 0.01 e in the median, and by about 0.3 e at most, in perchlorates, where our DFT code's match a calculation with all the electrons."}, "notes": ["Sites are numbered by element in the order of the structure's list, and are given only where an element's atoms differ by 0.05 e or more.", "A Bader charge is not an oxidation state: in a salt it's usually smaller, and in an alloy it also counts how the atoms share the space.", "Our own script averages the atoms' charges, and gives any maximum of the density on a bond between two like atoms of a non-metal or metalloid to those atoms.", "Electrons between the atoms, as in an electride, count as an atom's unless the density has a maximum there.", "The values leave out spin–orbit coupling."], "structure": {"cell": {"a": 4.722, "b": 4.663, "c": 16.603}, "sites": [["Ba", "2a", 0, 0, 0], ["Ba", "2b", 0, 0.5, 0.2372], ["Au", "2a", 0, 0, 0.4075], ["Au", "2a", 0, 0, 0.5751], ["Au", "2b", 0, 0.5, 0.6666], ["Sn", "2b", 0, 0.5, 0.8338]], "relaxed_in": "r²SCAN", "starting_structure": "a calculated one from the Alexandria database"}, "values": {"mean_charges_e": {"Ba": 1.35, "Au": -0.84, "Sn": -0.2}, "charges_of_unlike_sites_e": {"Au1": -0.94, "Au2": -0.72, "Au3": -0.85}, "mean_basin_volumes_Å3": {"Ba": 28.3, "Au": 31.6, "Sn": 31.5}}, "ground_state": {"method": "r²SCAN", "program": "our DFT code", "energy_above_hull_meV_per_atom": 53, "magnetic_order": "none"}, "notes_on_the_results": {"notes": ["The remaining notes are on the crystal's structure and ground state.", "Another structure of this formula, one from Alexandria in space group Pmm2, lies 12 meV per atom below the crystal."]}, "run_times": {"this_property": ["Our DFT code, r²SCAN single point with Bader charges (6 atoms, 512 k-points): 42 s on 4 vCPUs (Intel Xeon)."]}}